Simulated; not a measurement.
{"property": "local vibrational modes of a defect", "host": "bulk 2H-MoS₂", "formula": "MoS2", "defect": "N on a site of S paired with W on a site of Mo", "symbol": "N_S–W_Mo", "charge": "0", "space_group_of_the_host": "P6_3/mmc", "series": ["Local modes of N on a site of S paired with another defect, in bulk 2H-MoS₂", "Local modes of N_S–W_Mo in bulk 2H-MoS₂, by charge", "Local modes of N_S–W_Mo(0) across hosts"], "method": "Every value is calculated by DFT, and not measured, in the plane-wave PAW program VASP 6.6.1, and is in the meta-GGA r²SCAN unless it's under another method's name. The cell has 72 sites, on the measured lattice (Physical Review B 65, 0921051, 2002), with one mean-value k-point, a cutoff of 500 eV and the PAW files Mo_sv_GW, N_GW_new, S_GW and W_sv_GW. Each run began with a rough one in PBEsol. The form and spin that it starts from were the lowest at this charge in HSE06, in a search of many sites, shapes and spins in our DFT code, on an earlier build, in which this charge is stable for some Fermi levels. That leaves out states whose carrier spreads into the host's bands. Such a search misses a lower form in about 4% of cases. r²SCAN relaxed that start, and moved the light atom (N#1) by ±0.02 Å along three axes. The other force constants began as the perfect supercell's in r²SCAN, with guessed springs for new bonds. Those that a local mode needs were then calculated, by further moves along it, until at least 95% of it lay along calculated moves. That analysis is by our own code. To compare methods, the screened hybrid HSE06 and the GGAs PBEsol and RPBE were each set to relax the defect in that cell, and to move it there along the highest of those modes, up to three (only the highest of a degenerate set), allowing for a small change in their shape. All keep that one lattice. Each method's own would change its values. There is no dispersion term, spin–orbit coupling, temperature or zero-point expansion of the lattice.", "lab_check": "For modes of heavier atoms, r²SCAN passed a check against 45 measured lines in semiconductors, with none in an oxide. It found no mode for one. Its harmonic values of the rest were 2.0% off on average and 9% at worst, and its changes between defects in one host were 8% off, with the right sign in 269 of the 270 that were over 3%. HSE06 was about 2% off, and PBEsol and RPBE 3 to 4% too low. Over both H and heavier atoms, 45 isotope shifts were 4.6% off. Most of the measured lines were read in abstracts, reviews and tables, and no mode in a gap of the host's bands was among them.", "known_error": "In 95 defects in oxides, nitrides and other crystals with wide gaps, a cell of about twice this size changed local modes by 0.5% on average and 2.6% at most, but for one that relaxed otherwise. A 2×2×2 k-mesh changed those of about 120 defects by 0.2% on average and 3% at most. Harder PAW files at 950 eV changed 115 defects' modes by 0.5% on average and 7% at most. Moving every atom changed three defects' by at most 0.2%. A mode near a band's edge can count as local in one cell and not in another, and one can be missed if it's weakly localised, above all in a gap, or if it lies mostly on a displaced neighbour. Under 1,000 cm⁻¹ HSE06's values, which come from its forces, are now and then rough. ", "definitions": "A local mode here lies outside the perfect crystal's phonon bands (over 1% above their top, or in a gap and 2.5% clear of them), and has at least 30% of its kinetic energy on the light atoms and their neighbours. The defect's other atoms may have modes of their own, which are given apart, and only where they were calculated and lie over 2% above the bands. The point group is that of the atoms within about 3 Å of the defect, to 0.05 Å. Modes that it makes degenerate are given as one, at their mean, since the cell's shape and its k-points can split them, and can lower the point group too. Wavenumbers are harmonic unless they're called anharmonic, and are for each element's commonest isotope. Whether a mode shows in infrared absorption or Raman scattering isn't calculated. A light atom's force constants and own wavenumbers are with every other atom held, along its three principal axes, and aren't lines of a spectrum. Its quartiles are those of the wavenumbers among which its kinetic energy along that axis is shared once all atoms move. Inside the host's bands these are rough, since they rest mostly on the perfect crystal's force constants, and are no sharp lines. A small v is a vacancy.", "structure_in_r²SCAN": {"shape": "One W lies on a 6-fold site of Mo, with 1 N at 1.99 Å, 5 S at 2.41 to 2.42 Å and 2 Mo at 3.01 Å. One N lies 0.55 Å from a 3-fold site of S, with 1 W at 1.99 Å and 2 Mo at 2.02 Å. Those two atoms are 1.99 Å apart.", "point_group": "Cs", "atoms_Å": {"N#1": "0.000 0.000 0.000", "W#2": "1.489 0.858 1.003", "Mo#3": "-1.518 0.863 1.010", "Mo#4": "-0.010 -1.747 1.013"}, "largest_force_left_eV/Å": 0.007}, "electrons_in_r²SCAN": {"net_spin_μB": 1, "moments_in_the_atoms'_spheres_μB": {"N#1": 0.14}, "least_gap_within_one_spin_at_the_k_point_eV": 0.53, "energies_of_other_net_spins_above_it_unrelaxed_eV": {"3 μB": 1.65}}, "top_of_the_host's_phonon_bands_in_r²SCAN": "476 cm⁻¹, from the force constants of a perfect cell of 120 sites. Those lack the long-range field of the longest longitudinal optical waves, which may lie higher, or in a gap. Without that field a gap among the optical bands can also close, and a mode in it then isn't listed.", "local_modes": [{"r²SCAN_wavenumber_cm⁻¹": 611, "degeneracy": 1, "lies": "28% above the host's phonon bands", "shares_of_its_kinetic_energy": {"N#1": 0.91, "W#2": 0.02}, "moves_for_a_longest_of_1": {"N#1": "-0.46 -0.24 -0.85"}, "changes_of_bonds_with_those_moves": {"N#1–W#2": 0.92, "N#1–Mo#3": 0.22, "N#1–Mo#4": 0.25}, "direction_of_N#1's_move": "31° from the c axis", "isotopes_in_r²SCAN": [{"change": "¹⁵N in place of ¹⁴N at N#1", "wavenumber_cm⁻¹": 592, "shift_cm⁻¹": -18.6}], "by_method_cm⁻¹": {"r²SCAN": 611, "HSE06": 622, "PBEsol": 599, "RPBE": 591}, "methods'_range_as_%_of_their_mean": 5.1}, {"r²SCAN_wavenumber_cm⁻¹": 577, "degeneracy": 1, "lies": "21% above the host's phonon bands", "shares_of_its_kinetic_energy": {"N#1": 0.91, "Mo#3": 0.03, "Mo#4": 0.02}, "moves_for_a_longest_of_1": {"N#1": "0.82 0.31 -0.49", "Mo#3": "-0.06 0.00 0.03", "Mo#4": "-0.04 -0.04 0.03"}, "changes_of_bonds_with_those_moves": {"N#1–W#2": -0.51, "N#1–Mo#3": 0.78, "N#1–Mo#4": 0.57}, "direction_of_N#1's_move": "61° from the c axis", "isotopes_in_r²SCAN": [{"change": "¹⁵N in place of ¹⁴N at N#1", "wavenumber_cm⁻¹": 559, "shift_cm⁻¹": -17.7}], "by_method_cm⁻¹": {"r²SCAN": 577, "HSE06": 581, "PBEsol": 569, "RPBE": 559}, "methods'_range_as_%_of_their_mean": 3.8}, {"r²SCAN_wavenumber_cm⁻¹": 552, "degeneracy": 1, "lies": "16% above the host's phonon bands", "shares_of_its_kinetic_energy": {"N#1": 0.93, "Mo#4": 0.03, "Mo#3": 0.02}, "moves_for_a_longest_of_1": {"N#1": "-0.38 0.92 -0.05", "Mo#3": "0.02 -0.05 -0.01", "Mo#4": "0.02 -0.06 0.02"}, "changes_of_bonds_with_those_moves": {"N#1–Mo#3": -0.7, "N#1–Mo#4": 0.88}, "direction_of_N#1's_move": "87° from the c axis", "isotopes_in_r²SCAN": [{"change": "¹⁵N in place of ¹⁴N at N#1", "wavenumber_cm⁻¹": 535, "shift_cm⁻¹": -17.4}], "by_method_cm⁻¹": {"r²SCAN": 552, "HSE06": 554, "PBEsol": 548, "RPBE": 537}, "methods'_range_as_%_of_their_mean": 3.1}], "light_atoms_in_r²SCAN": [{"atom": "N#1", "neighbours_Å": {"W#2": 1.99, "Mo#3": 2.017, "Mo#4": 2.02}, "principal_axes": [{"axis": "-0.61 -0.31 -0.73", "force_constant_eV/Å²": 17.9, "own_wavenumber_cm⁻¹": 590, "quartiles_cm⁻¹": [610, 610, 610]}, {"axis": "-0.70 -0.22 0.68", "force_constant_eV/Å²": 15.9, "own_wavenumber_cm⁻¹": 555, "quartiles_cm⁻¹": [580, 580, 580]}, {"axis": "0.37 -0.92 0.08", "force_constant_eV/Å²": 14.8, "own_wavenumber_cm⁻¹": 537, "quartiles_cm⁻¹": [550, 550, 550]}]}], "bonds_by_method_Å": {"N#1–W#2": {"r²SCAN": 1.99, "HSE06": 1.982, "PBEsol": 1.99, "RPBE": 2.004}}, "host_crystal": {"primitive_cell_Å": ["3.1690 0.0000 0.0000", "-1.5845 2.7444 0.0000", "0.0000 0.0000 12.3240"], "supercell_matrices": {"72 sites": [[2, 4, 0], [2, -2, 0], [-1, 0, -1]]}}, "run_times": ["r²SCAN relaxation, force constants and local modes, in VASP, in the small cell (72 atoms): 4,594 s on 16 vCPUs (AMD EPYC).", "HSE06 relaxation and displacements, in VASP, in the small cell (72 atoms): 10,369 s on 32 vCPUs (AMD EPYC).", "PBEsol relaxation and displacements, in VASP, in the small cell (72 atoms): 1,155 s on 16 vCPUs (AMD EPYC).", "RPBE relaxation and displacements, in VASP, in the small cell (72 atoms): 1,515 s on 16 vCPUs (AMD EPYC).", "r²SCAN single point at another spin, in VASP, in the small cell (72 atoms): 239 s on 16 vCPUs (AMD EPYC)."]}